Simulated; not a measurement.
{"formula": "MgCrPuO6", "space_group": "P2_1/c", "property": "relaxed structure and formation energy", "method": {"name": "r²SCAN", "program": "dft", "known_error": "On compounds of Pa to Cm in our tests, with or without rVV10, it missed over 50 measured formation enthalpies by 0.07 to 0.08 eV per atom and 147 volumes by 2.2% on average."}, "notes": ["A learned potential took the relaxation's first steps, and DFT finished it. No distortion of lower symmetry was looked for, except any that an order of spins or orbitals brings, so the crystal may be unstable against one.", "The values with spin–orbit coupling rest on a further run, with no atom moved and the spins started along c. All the others leave it out. With Pa to Cm we haven't tested the coupling's effect on the formation energy against measurement, and it can differ much between functionals and between programs.", "The hull is built from a list of measured and predicted phases of these elements, in the same method. Most of those were relaxed by a learned potential and then loosely by DFT, which in a few left the potential's cell as it was.", "In our tests the cohesive energies of 22 transition metals missed by 0.4 eV per atom on average, and a compound carries its elements' errors in proportion.", "In our tests the cohesive energies of Th to Cm missed by up to 1 eV per atom.", "The density takes Pu's mass number as 244.", "A label such as O1 counts that element's sites, in the structure's order.", "Through its 6 O, Mg shares edges with 3 Cr, and corners with 6 Pu. Through its 6 O, Cr shares edges with 3 Mg, and corners with 6 Pu. Through its 6 O, Pu shares corners with 6 Mg and 6 Cr.", "Our list of phases has no other structure of this formula, so none was compared.", "A partly filled 5f shell has several states in r²SCAN, and a calculation can end in one that is up to 0.1 eV per atom above the lowest, with another gap and another ranking of the magnetic orders. An order of the 5f electrons can distort a crystal far more here than it really does: in our tests it strained a cubic one by 3.5%.", "The moments on plutonium are the spins alone, without the orbital moment, which opposes the spin and is usually as large or larger. The real moments on plutonium, and their order, may be quite different, or they may vanish.", "Plutonium has no stable isotope, so this crystal is radioactive.", "Its gap is called direct or indirect in the zone of the magnetic cell, which is twice as large as the crystal's primitive cell and folds its bands. r²SCAN puts the filled 5f levels of plutonium too high and the empty ones too low, so the real gap may be much wider than r²SCAN's, as it was by 1.5 to 2 eV in our tests of three dioxides.", "r²SCAN can choose the wrong magnetic order, or give one to a crystal that really has none."], "caution": "Some of these results are doubtful; see the notes after them.", "values": {"formation_energy_eV_per_atom": -2.521, "energy_above_hull_meV_per_atom": 191, "cohesive_energy_eV_per_atom": 5.35, "band_gap_eV": 0.72, "gap_is_direct": true, "least_direct_gap_eV": 0.72, "density_g_per_cm3": 6.45, "volume_Å3_per_atom": 11.91, "magnetic_order": "antiferromagnetic", "kind_of_order_is_decided_in_this_method": false, "net_moment_μB_per_formula_unit": 0.0, "formation_energy_with_spin_orbit_eV_per_atom": -2.55, "band_gap_with_spin_orbit_eV": 0.65, "dimensions_of_bonding": 3, "is_polar": false, "nearest_neighbours_Å": {"Cr–O": 1.72, "Pu–O": 1.88, "Mg–O": 1.99}, "neighbours": {"Mg": "6 O at 1.99 to 2.18 Å [MgO₆ octahedron, angles 76 to 97°]", "Cr": "6 O (4 at 1.72 to 1.76 and 2 at 2.33 to 2.36 Å)", "Pu": "6 O (2 at 1.88 to 1.89 and 4 at 2.29 to 2.37 Å, the nearest two 180° apart) [PuO₆ octahedron, uneven bonds, angles 83 to 97°]", "O1, O3, O4 and O6": "1 Cr at 1.72 to 1.76 Å, 1 Mg at 1.99 to 2.18 Å and 1 Pu at 2.29 to 2.37 Å", "O2 and O5": "1 Pu at 1.88 to 1.89 Å, 1 Mg at 2.09 to 2.10 Å and 1 Cr at 2.33 to 2.36 Å"}, "shortest_distances_of_other_pairs_Å": {"Mg–Cr": 2.78, "Cr–Pu": 3.64, "Mg–Pu": 3.66}, "lowest_mixture_of_other_formulas": [{"formula": "MgCrO4", "space_group": "Cmcm", "share_of_atoms": 0.667, "formation_energy_eV_per_atom": -2.278, "structure_is_from": "the Materials Project"}, {"formula": "PuO2", "space_group": "Fm-3m", "share_of_atoms": 0.333, "formation_energy_eV_per_atom": -3.581, "structure_is_from": "the Materials Project"}], "energy_above_that_mixture_meV_per_atom": 191}, "structure": {"cell": {"a": 4.957, "b": 9.1, "c": 9.523, "beta": 93.19}, "sites": [["Mg", "4e", 0.2478, 0.0866, 0.25], ["Cr", "4e", 0.252, 0.0527, 0.7505], ["Pu", "4e", 0.2514, 0.7498, 0.5006], ["O", "4e", 0.0206, 0.5916, 0.651], ["O", "4e", 0.0612, 0.2478, 0.121], ["O", "4e", 0.0766, 0.5704, 0.1367], ["O", "4e", 0.4274, 0.5703, 0.3635], ["O", "4e", 0.4356, 0.2486, 0.3773], ["O", "4e", 0.4777, 0.5926, 0.8495]], "relaxed_in": "r²SCAN", "before_relaxation": {"source": "a calculated one from the Alexandria database", "left_out_as_compressed": true, "compared_with": "the relaxed cell, which is over 3% larger"}}, "notes_on_the_results": {"notes": ["The crystal's structure is within 0.1 Å of space group C2/c.", "The crystal's relaxation began in space group P-31c with 18 atoms in the primitive cell, and didn't keep that symmetry.", "The formation energy is relative to hcp Mg, antiferromagnetic bcc Cr, distorted δ-Pu (not its usual form, antiferromagnetic in r²SCAN, unlike the real metal) and O₂ molecules.", "The magnetic order is undecided, since the states that were compared may fill their orbitals differently.", "Against the structure on which the magnetic orders were first compared, the lowest one's relaxation strains the crystal by up to 4.7% and shifts atoms by up to 0.27 Å.", "Spin–orbit coupling changes the gap by at most a third, and on average narrows the direct gaps by under a third of the least one, so the bands are taken not to be inverted by it. Its band edges weren't searched for again with spin–orbit coupling, so its gap with that may be too wide."]}, "run_times": {"relaxation_and_ground_state": ["The learned potential PET-OMat, first guess at the structure, which DFT may not use (18 atoms): 8 s on 4 vCPUs (AMD EPYC).", "r²SCAN single point, 10 runs (18 atoms): from 19 s (144 k-points, light settings) to 98 s (144 k-points, spin-polarised, light settings) on 4 vCPUs (Intel Xeon), summing to 7.8 min.", "r²SCAN single point, 41 runs (spin-polarised): from 20 s (36 atoms, 72 k-points, light settings) to 16 min (72 atoms, 54 k-points) on 16 vCPUs, summing to 86 min.", "r²SCAN single point (72 atoms, 48 k-points, spin-polarised, light settings): 7.8 min on 32 vCPUs (Intel Xeon).", "r²SCAN relaxation, 8 runs (spin-polarised): from 1.9 min (18 atoms, 600 k-points, 6 steps) to 3.0 h (72 atoms, 48 k-points, 33 steps) on 16 vCPUs, summing to 5.0 h.", "r²SCAN single point with band energies, 3 runs (72 atoms, spin-polarised): from 4.3 min (54 k-points, bands at 5 k-points) to 16 min (54 k-points, bands at 46 k-points) on 16 vCPUs, summing to 27 min.", "r²SCAN+SOC single point with band energies (72 atoms, 3×3×3 k-mesh, bands at 12 k-points): 4.9 h on 16 vCPUs (Intel Xeon).", "Together these used 193 vCPU-hours."]}}